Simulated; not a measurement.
{"formula": "Sr3Fe2CmO8", "space_group": "Amm2", "property": "electric field gradients and quadrupole couplings", "method": {"name": "r²SCAN+U (U = 2.5 eV on Fe)", "program": "dft", "known_error": "In our tests on 74 crystals, none a known magnet or with a U, 83 quadrupole couplings lay typically 10% from the measured ones, but small ones can be far off, and in four salts with nearly degenerate d orbitals Fe's Mössbauer splittings were mostly 1.6 to 3 times too large."}, "notes": ["The gradients are for atoms at rest. Vzz is the tensor's principal value of largest size. A coupling is the size of eQVzz/h, for the isotope's tabulated quadrupole moment Q (Stone, IAEA, INDC(NDS)-0833, 2021). A site's number counts its element's sites in the structure's order.", "Spin–orbit coupling is left out, which can move the gradients at and beside Cm. In our tests it moved some heavy elements' by next to nothing, and Bi's in Bi₂Se₃ by over half.", "The gradients are those of the magnetic state, whose order, uneven filling of the orbitals or slight distortion can give a site a gradient or an asymmetry that the structure's symmetry forbids. Where it makes a site's atoms differ, the largest is given. An NQR line leaves out the hyperfine field of that order, which would split it.", "The remaining notes are on the crystal's structure and ground state.", "Nearly all the compounds of Cm from which the hull is built are copies of like elements' compounds, so a missing competing phase is likelier than usual.", "In our tests on oxides, the gap in r²SCAN with a U missed measured ones by 0.5 eV on average, and was about as often too wide as too narrow.", "r²SCAN+U can choose the wrong magnetic order, or give one to a crystal that really has none."], "caution": "The crystal's structure or ground state is in some doubt; see the notes after the results.", "values": {"sites": {"Sr1": {"Vzz_1e21_V_per_m2": -2.45, "asymmetry": 0.14, "isotope": "87Sr", "quadrupole_coupling_size_MHz": 18.1, "highest_NQR_line_MHz": 3.01}, "Sr2": {"Vzz_1e21_V_per_m2": -2.37, "asymmetry": 0.02, "isotope": "87Sr", "quadrupole_coupling_size_MHz": 17.5, "highest_NQR_line_MHz": 2.91}, "Sr3": {"Vzz_1e21_V_per_m2": -4.84, "asymmetry": 0.01, "isotope": "87Sr", "quadrupole_coupling_size_MHz": 35.7, "highest_NQR_line_MHz": 5.95}, "Fe1": {"Vzz_1e21_V_per_m2": -2.35, "asymmetry": 0.25}, "Fe2": {"Vzz_1e21_V_per_m2": 2.86, "asymmetry": 0.3}, "Cm": {"Vzz_1e21_V_per_m2": null}, "O1": {"Vzz_1e21_V_per_m2": 3.63, "asymmetry": 0.1, "Vzz_axis": "along c (towards a neighbouring Fe)", "isotope": "17O", "quadrupole_coupling_size_MHz": 2.25, "highest_NQR_line_MHz": 0.674}, "O2": {"Vzz_1e21_V_per_m2": -2.85, "asymmetry": 0.42, "Vzz_axis": "along b", "isotope": "17O", "quadrupole_coupling_size_MHz": 1.76, "highest_NQR_line_MHz": 0.512}, "O3": {"Vzz_1e21_V_per_m2": -2.24, "asymmetry": 0.09, "Vzz_axis": "along a", "isotope": "17O", "quadrupole_coupling_size_MHz": 1.39, "highest_NQR_line_MHz": 0.416}, "O4": {"Vzz_1e21_V_per_m2": 1.24, "asymmetry": 0.4, "Vzz_axis": "along c (along its bonds to Cm and Fe)", "isotope": "17O", "quadrupole_coupling_size_MHz": 0.77, "highest_NQR_line_MHz": 0.224}, "O5": {"Vzz_1e21_V_per_m2": 8.33, "asymmetry": 0.28, "Vzz_axis": "towards a neighbouring Fe", "isotope": "17O", "quadrupole_coupling_size_MHz": 5.16, "highest_NQR_line_MHz": 1.52}}}, "structure": {"cell": {"a": 5.406, "b": 5.396, "c": 12.675}, "sites": [["Sr", "2a", 0, 0, 0], ["Sr", "2a", 0, 0, 0.2911], ["Sr", "2b", 0.5, 0, 0.5], ["Fe", "2a", 0, 0, 0.6421], ["Fe", "2b", 0.5, 0, 0.1487], ["Cm", "2b", 0.5, 0, 0.786], ["O", "2a", 0, 0, 0.4875], ["O", "2a", 0, 0, 0.8045], ["O", "2b", 0.5, 0, 0.3099], ["O", "2b", 0.5, 0, 0.9641], ["O", "8f", 0.2586, 0.2519, 0.6481]], "relaxed_in": "r²SCAN+U (U = 2.5 eV on Fe)", "starting_structure": "a guess, made by putting other elements into another crystal's structure, with its cell estimated from like compounds, by learned potentials and a fit to DFT's volumes"}, "ground_state": {"method": "r²SCAN+U", "program": "dft", "energy_above_hull_meV_per_atom": 18, "magnetic_order": "antiferromagnetic", "kind_of_order_is_decided_in_this_method": false}, "notes_on_the_results": {"notes": ["In 10²¹ V/m², Vzz comes out as −46.2 (asymmetry 0.04) at Cm. That isn't given as a value, since the f shell may be partly filled, and this calculation can't be relied on for which of its orbitals are filled.", "By Löwdin's projections, O1's p orbital along the axis of Vzz holds 1.62 electrons, and the two across it 1.70 each on average; O2's p orbital along the axis of Vzz holds 1.71 electrons, and the two across it 1.65 each on average; O5's p orbital along the axis of Vzz holds 1.57 electrons, and the two across it 1.73 each on average. These counts move charge from anions to cations, so they compare only between sites with like neighbours, and to about 0.03 electron. In our tests an imbalance of under 0.2 electron followed the gradient poorly.", "The remaining notes are on the crystal's structure and ground state.", "The magnetic order is undecided, since the lowest states are too close to rank with confidence.", "The electrons with a U may settle in several states, and this is the lowest that a search found in this cell."]}, "run_times": {"this_property": ["r²SCAN+U single point with electric field gradients (28 atoms, 100 k-points, spin-polarised): 32 s on 16 vCPUs (AMD EPYC).", "r²SCAN+U single point (28 atoms, 100 k-points, spin-polarised): 54 s on 16 vCPUs (Intel Xeon).", "Together these used 23 vCPU-minutes."]}}